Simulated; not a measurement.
{"formula": "Ag2AlSbTe4", "space_group": "I-4", "property": "Raman spectrum", "method": {"name": "harmonic modes at Γ, from force constants by displacements in r²SCAN+rVV10, and Born charges and Raman tensors by perturbation theory in r²SCAN, with Placzek's formula for a powder's areas at 532 nm and 300 K, off resonance", "program": "The DFT code, with our own scripts for the modes, their symmetries and their areas", "known_error": "In our tests on 40 insulators, half of 110 measured Raman lines were met within 1.4%, and nine in ten within 7%; the line of largest area was the one that is measured strongest in 8 of 10 crystals (whose spectra we took from memory), and no efficiency was set against a measured one."}, "notes": ["Strongest means of largest area. Widths aren't calculated, and a narrow line may stand taller.", "Only a few kinds of bond are examined in naming a mode's motion, so it may also stretch others.", "Stability away from Γ wasn't calculated.", "The values leave out spin–orbit coupling.", "The remaining notes are on the crystal's structure and ground state.", "r²SCAN+rVV10 puts Cu's and Ag's filled d levels too high, so such a compound's gap is typically 0.6 to 1.1 eV too narrow, and can close.", "With spin–orbit coupling a gap in r²SCAN+rVV10 is usually too narrow, so it needn't be nearer the real one than the gap without."], "caution": "Some of these results are doubtful; see the notes after them.", "structure": {"cell": {"a": 6.465, "c": 12.782}, "sites": [["Ag", "2a", 0, 0, 0], ["Ag", "2c", 0, 0.5, 0.25], ["Al", "2b", 0, 0, 0.5], ["Sb", "2d", 0, 0.5, 0.75], ["Te", "8g", 0.2242, 0.2533, 0.3861]], "relaxed_in": "r²SCAN+rVV10", "starting_structure": "a calculated one from the Alexandria database"}, "values": {"lines_allowed_by_symmetry": 15, "strongest_line_cm-1": 115, "strongest_line_percent_of_area": 41, "strongest_line_efficiency_1e-9_per_cm_per_sr": 11000, "total_efficiency_1e-9_per_cm_per_sr": 26000, "lines": [{"frequency_cm-1": 16, "symmetry": "E", "area_percent_of_strongest": null, "kinetic_energy_and_motion": "Te 48%, Ag 44%"}, {"frequency_cm-1": 41, "symmetry": "B", "area_percent_of_strongest": null, "kinetic_energy_and_motion": "Te 43%, Ag 35%, Sb 21%"}, {"frequency_cm-1": 48, "symmetry": "B", "area_percent_of_strongest": null, "kinetic_energy_and_motion": "Ag 58%, Te 36%"}, {"frequency_cm-1": 48, "symmetry": "E", "area_percent_of_strongest": null, "kinetic_energy_and_motion": "Te 55%, Ag 29%"}, {"frequency_cm-1": 107, "symmetry": "E", "area_percent_of_strongest": 21, "kinetic_energy_and_motion": "Ag 63%, Te 31%; stretches Ag–Te"}, {"frequency_cm-1": 115, "symmetry": "A", "area_percent_of_strongest": 100, "kinetic_energy_and_motion": "Te 100%"}, {"frequency_cm-1": 117, "symmetry": "A", "area_percent_of_strongest": 28, "kinetic_energy_and_motion": "Te 100%"}, {"frequency_cm-1": 118, "symmetry": "B", "area_percent_of_strongest": 14, "kinetic_energy_and_motion": "Te 62%, Ag 34%; stretches Ag–Te"}, {"frequency_cm-1": 124, "symmetry": "E", "area_percent_of_strongest": 2, "kinetic_energy_and_motion": "Sb 43%, Te 40%, Ag 16%"}, {"frequency_cm-1": 128, "symmetry": "B", "area_percent_of_strongest": 9, "kinetic_energy_and_motion": "Sb 55%, Te 31%"}, {"frequency_cm-1": 133, "symmetry": "E", "area_percent_of_strongest": 21, "kinetic_energy_and_motion": "Te 56%, Ag 23%, Sb 21%; stretches Ag–Te"}, {"frequency_cm-1": 136, "symmetry": "B", "area_percent_of_strongest": 26, "kinetic_energy_and_motion": "Te 58%, Ag 34%; stretches Ag–Te"}, {"frequency_cm-1": 139, "symmetry": "A", "area_percent_of_strongest": 9, "kinetic_energy_and_motion": "Te 100%"}, {"frequency_cm-1": 284, "symmetry": "B", "area_percent_of_strongest": 4, "kinetic_energy_and_motion": "Al 87%; stretches Al–Te"}, {"frequency_cm-1": 292, "symmetry": "E", "area_percent_of_strongest": 9, "kinetic_energy_and_motion": "Al 89%; stretches Al–Te"}], "optical_modes_by_where_symmetry_allows_them": {"Raman": "3A", "Raman and infrared": "6B + 6E"}, "mean_electronic_permittivity": 10.93}, "ground_state": {"method": "r²SCAN+rVV10", "program": "dft", "energy_above_hull_meV_per_atom": 121, "magnetic_order": "none"}, "notes_on_the_results": {"notes": ["Its lines under 50 cm⁻¹ aren't counted among the strongest, in the shares or in the efficiencies. They lie close to the laser's own line, and their areas go nearly as the inverse square of an unsure frequency. As calculated, and in percent of the strongest line above 50 cm⁻¹, those areas are 51 at 16, 4 at 41, 36 at 48 and 19 at 48 cm⁻¹.", "A spectrum might not resolve the strongest and the line at 116.6 cm⁻¹. As one line, they would have an efficiency of 13747 × 10⁻⁹ per cm and steradian, but only vibrations that symmetry makes equal count as one line here.", "In the vibration at 115 cm⁻¹, with the largest move of an atom taken as 0.1 Å, the first-order changes of length include −0.01 to +0.08 Å for Ag–Te (2.77 to 2.80 Å long, and changing most at 2.77) and −0.08 Å for Sb–Te (2.98 Å long).", "For the three strongest lines above 50 cm⁻¹, the sites with at least 15% of the kinetic energy are: Te (100%) in the A line at 115 cm⁻¹; Te (100%) in the A line at 117 cm⁻¹; Te (58%) and Ag2 (31%) in the B line at 136 cm⁻¹. An element's sites are numbered in the structure's order.", "With a least direct gap of only 1.08 eV in r²SCAN+rVV10, the Raman strengths are rough, and in our test a gap of 1.2 eV gave ZnO the wrong strongest line. They grow fast as a gap narrows, so any error in the gap shows in them, and a laser of 2.33 eV that is near the real gap, or above it, gives other strengths, by resonance.", "The lowest frequency is too near zero to tell whether the crystal would distort, since for such a vibration a real one under 20 cm⁻¹ can't be told from an imaginary one.", "Polar modes are given at their transverse frequencies, with only the Raman area that is scattered within about 15 cm⁻¹ of those. Their longitudinal and oblique waves scatter at other frequencies, up to 300 cm⁻¹, and are left out of the lines, the total and the shares.", "The remaining notes are on the crystal's structure and ground state.", "In a separate calculation of its elastic constants at 0 K, a strain lowered the structure's energy, so it came out mechanically unstable. These values are for it undistorted."]}, "run_times": {"this_property": ["r²SCAN+rVV10 finite-difference Γ-point phonons with their ground state, 2 runs (8 atoms): 2.4 min (5×5×5 k-mesh) and 6.8 min (432 k-points) on 16 vCPUs (Intel Xeon).", "r²SCAN DFPT permittivity and Born charges with their ground state (8 atoms, 5×5×5 k-mesh, further k-points of its own for the field's response): 34 s on 16 vCPUs (AMD EPYC).", "r²SCAN DFPT Raman tensors and χ⁽²⁾ with their ground state (8 atoms, 4×4×4 k-mesh, 6×6×6 k-mesh for the density and further k-points of its own for the field's response): 9.1 min on 16 vCPUs (Intel Xeon).", "Together these used 5.1 vCPU-hours."]}}